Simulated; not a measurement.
{"property": "hyperfine couplings of a paramagnetic defect, as ESR and ENDOR would see them", "host": "wurtzite ZnO", "formula": "ZnO", "defect": "F on a site of O next to N on a site of O", "symbol": "F_O–N_O", "charge": 1, "spin_S": "1/2", "method": "Every coupling is calculated by DFT, and not measured, in the plane-wave PAW program VASP 6.6.1 (a patched build), with the tensors as in Szász, Hornos, Marsman and Gali (Phys. Rev. B 88, 075202). Each is under its method's name: the screened hybrid HSE06; DD-PBE0, an unscreened hybrid with a share of 1/ε∞ = 0.229 of exact exchange (with ε∞ from r²SCAN in our DFT code); the meta-GGA r²SCAN; or the GGA PBEsol. With less exact exchange a trapped carrier tends to spread further. The cell has 140 sites, on r²SCAN's lattice from our DFT code, with the Γ point alone, a cutoff of 400 eV and the PAW files F, N, O and Zn_GW. The starting structure and the spin came from an earlier search over sites, shapes and spins, in r²SCAN and HSE06 in our DFT code. HSE06 relaxed it at that spin, aiming at forces under 0.05 eV/Å. Each method was then made self-consistent at that one structure and spin, from HSE06's orbitals. To show the one k-point's error, which is probably smaller in the hybrids, PBEsol was also run on a 2×2×2 Monkhorst–Pack mesh. The contact term includes VASP's perturbative term for the core's polarisation at F, N and O, which VASP finds with a GGA's potential in every method. It leaves out the frozen core's polarisation at Zn. The calculation is scalar-relativistic, with no spin–orbit coupling, and so has no g shift and no orbital term. It has no vibrations either. Nuclear spins, moments and abundances are from EasySpin's table, after Stone (IAEA INDC(NDS)-0658 and 0650). For Zn the quadrupole moment is from Stone's later table (INDC(NDS)-0833).", "lab_check": "For nuclei other than transition-metal guests' own, the method passed its check against 73 measured couplings of 45 centres: HSE06's median error in a coupling's size was 7%, with 65 within 30%. DD-PBE0's was 7%, r²SCAN's 10% and PBEsol's 19%. HSE06's median error in 16 measured quadrupole couplings' sizes was 8%, and 58 of 71 centres had the point group of their source's model. Signs weren't checked, and many of the measured values were read from abstracts or from others' tables. Another 8 measured centres have no finished calculation.", "known_error": "In tests in HSE06 on a few centres, the largest coupling of the atom with the most spin changed by up to 7% in a cell twice as large (5 centres, in SiC, AlN, Si₃N₄ and HfO₂), by up to 3% with a higher cutoff and finer grids (9 centres), and by under 1% when relaxed further (10). In the first two of those tests, weaker couplings changed by up to 11% and 6%. All of those were at the Γ point. For five more centres in smaller cells of InGaZnO₄, In₂O₃ and ZnO, three of them at a mean-value point, the higher cutoff and finer grids changed none by over 4%. In narrower gaps the spin reaches further, and the errors are larger: for Se⁺ in Si, in PBEsol, 512 sites on a mesh changed the nearest Si's coupling by about 20%, and a weaker one by over a factor of two. Each PAW file was tested on a few small radicals or free ions, against all-electron X2C in PySCF in the same functional, with the coupling's operator by our own code. Each isotope below has VASP's error in a for the worst test with s-like spin, and for the worst with pure p or d spin, whose a comes from polarisation alone, where there was such a test. Those errors are percentages of the all-electron HSE06 value, and a positive one lies on the side away from zero. With p or d spin, much of r²SCAN's and PBEsol's difference from HSE06 in a is this error in the core's treatment, so b and the atoms' spins compare the functionals more fairly. The field gradients weren't tested in that way. Quadrupole couplings of B, Zn, Ga, Ge and In may be somewhat off. Searching 61 defects again, with three times the random moves, found a lower state at 7 of their 183 stable charges (4%).", "definitions": "Couplings are for H = S·A·I, with the state's whole spin S, and include the sign of the isotope's magnetic moment. The isotropic part a is the contact term. The axial part b is half of the dipolar principal value of largest size, so an axial tensor has a + 2b along its axis and a − b across it. At g = 2, 28.0 MHz splits a line by 1 mT. Vzz is the electric field gradient's principal value of largest size, and η is |Vxx − Vyy|/|Vzz|. In the methods other than HSE06, b and Vzz are from the principal values whose axes lie nearest to HSE06's. An atom's spin is the net spin, in electrons, of all the space that is nearer to it than to any other atom, so a vacancy's is shared among its neighbours. The parts by angular momentum are those within its PAW sphere, which misses much of a diffuse orbital and can take in some of a neighbour's. Places are in Å from the defect's middle. They and the axes are in the Cartesian frame of the primitive cell below. A small v is a vacancy.", "structure_in_HSE06": {"in_words": "One N lies on a 4-fold site of O, with 4 Zn at 1.91 to 2.04 Å. One F lies on a 4-fold site of O, with 4 Zn at 2.15 to 2.24 Å. Those two atoms are 3.21 Å apart.", "atoms_as_element_x_y_z_spin": ["N -0.80 0.46 1.31 0.69", "F 0.80 -0.46 -1.31 0.00", "Zn -1.04 0.59 -0.58 0.01", "Zn 0.78 -0.45 1.98 0.01", "Zn -0.91 2.36 2.03 0.05", "Zn -2.51 -0.39 2.02 0.05", "Zn 0.77 -2.48 -0.58 0.00", "Zn 2.53 0.57 -0.57 0.00", "Zn 0.77 -0.44 -3.47 0.00"]}, "spin_on_all_atoms_by_element": {"HSE06": {"F": 0.0, "N": 0.69, "O": 0.18, "Zn": 0.13}, "DD-PBE0": {"F": 0.0, "N": 0.68, "O": 0.19, "Zn": 0.14}, "r²SCAN": {"F": 0.0, "N": 0.58, "O": 0.25, "Zn": 0.17}, "PBEsol": {"F": 0.0, "N": 0.45, "O": 0.35, "Zn": 0.21}, "PBEsol on the mesh": {"F": 0.0, "N": 0.46, "O": 0.33, "Zn": 0.21}}, "isotopes": {"¹⁴N": {"I": "1", "γ/2π_MHz/T": 3.078, "Q_barn": 0.02044, "natural_abundance_percent": 99.632, "tests_on_radicals": {"with s-like spin": {"all_electron_a_in_HSE06_MHz": 127, "VASP's_error_percent": {"HSE06": 2, "r²SCAN": 13, "PBEsol": 5}}, "with pure p spin": {"all_electron_a_in_HSE06_MHz": 26.2, "VASP's_error_percent": {"HSE06": 6, "r²SCAN": 67, "PBEsol": 22}}, "VASP's_error_in_b_in_HSE06_percent": 3}}, "¹⁹F": {"I": "1/2", "γ/2π_MHz/T": 40.078, "natural_abundance_percent": 100.0, "tests_on_radicals": {"with s-like spin": {"all_electron_a_in_HSE06_MHz": 999, "VASP's_error_percent": {"HSE06": -1, "r²SCAN": 7, "PBEsol": 0}}, "with pure p spin": {"all_electron_a_in_HSE06_MHz": 153, "VASP's_error_percent": {"HSE06": 32, "r²SCAN": 205, "PBEsol": 59}}, "VASP's_error_in_b_in_HSE06_percent": 1}}, "⁶⁷Zn": {"I": "5/2", "γ/2π_MHz/T": 2.669, "Q_barn": 0.122, "natural_abundance_percent": 4.1, "tests_on_radicals": {"with s-like spin": {"all_electron_a_in_HSE06_MHz": 577, "VASP's_error_percent": {"HSE06": -2, "r²SCAN": -1, "PBEsol": 0}}, "VASP's_error_in_b_in_HSE06_percent": 3}}, "¹⁷O": {"I": "5/2", "γ/2π_MHz/T": -5.774, "Q_barn": -0.0256, "natural_abundance_percent": 0.038, "tests_on_radicals": {"with s-like spin": {"all_electron_a_in_HSE06_MHz": -275, "VASP's_error_percent": {"HSE06": 3, "r²SCAN": 15, "PBEsol": 6}}, "with pure p spin": {"all_electron_a_in_HSE06_MHz": -58.8, "VASP's_error_percent": {"HSE06": 5, "r²SCAN": 69, "PBEsol": 19}}, "VASP's_error_in_b_in_HSE06_percent": 2}}}, "about_the_shells": "No symmetry was imposed on the runs. The approximate point group has those of the crystal's operations that keep the nearby atoms within 0.07 Å (0.2 Å in a flexible network, if its bonds match), and the main spins and their couplings within 15%, in HSE06 or on a mesh if one was run. Spins and tensors are averaged over it, since the supercell and its k-point often have less symmetry than the defect. Where they split like nuclei by more than that, the group found is too low. A shell is the nuclei of one element that lie about as far from the defect's middle and whose principal values match within about 5% of the largest, by symmetry or by chance. Its values are their mean, and its place, neighbours and axis are those of one of them. Only the defect's own atoms, those with the most spin and the most strongly coupled are given, and none that lies nearly as close to the defect's image in the next cell. The values are for one frozen structure, whose spin can be gathered on fewer atoms than ESR finds. A real centre that hops or tunnels between like distortions shows their average, and one on another of the host's sites may differ.", "approximate_point_group": "Cs", "shells": [{"nucleus": "¹⁴N", "count": 1, "role": "the defect's own and the one with the most spin in HSE06", "place_Å": "-0.80 0.46 1.31", "neighbours": "4 Zn at 1.91 to 2.04 Å", "spin_on_each_atom": {"HSE06": 0.685, "DD-PBE0": 0.676, "r²SCAN": 0.583, "PBEsol": 0.449, "PBEsol on the mesh": 0.464}, "spin_in_its_sphere_in_HSE06": {"s": 0.016, "p": 0.451}, "isotropic_a_MHz": {"HSE06": 19.5, "DD-PBE0": 18.9, "r²SCAN": 39.2, "PBEsol": 13.3, "PBEsol on the mesh": 13.5}, "core's_part_of_a_in_HSE06_MHz": -32.5, "axial_b_MHz": {"HSE06": 31.6, "DD-PBE0": 31.3, "r²SCAN": 27.7, "PBEsol": 20.6, "PBEsol on the mesh": 21.2}, "principal_values_in_HSE06_MHz": [82.7, -12.3, -11.9], "axis_of_b_in_HSE06": "0.50 0.87 0.00", "quadrupole_coupling_eQVzz/h_MHz": {"HSE06": 5.48, "DD-PBE0": 5.42, "r²SCAN": 4.56, "PBEsol": 3.42, "PBEsol on the mesh": 3.54}, "η_in_HSE06": 0.04}, {"nucleus": "¹⁹F", "count": 1, "role": "the defect's own", "place_Å": "0.80 -0.46 -1.31", "from_the_nearest_atom_with_the_most_spin_Å": 3.21, "neighbours": "4 Zn at 2.15 to 2.24 Å", "spin_on_each_atom": {"HSE06": -0.002, "DD-PBE0": -0.002, "r²SCAN": -0.002, "PBEsol": -0.002, "PBEsol on the mesh": -0.002}, "spin_in_its_sphere_in_HSE06": {"p": -0.001}, "isotropic_a_MHz": {"HSE06": -12.7, "DD-PBE0": -12.6, "r²SCAN": -12.9, "PBEsol": -11.5, "PBEsol on the mesh": -12.3}, "core's_part_of_a_in_HSE06_MHz": 1.09, "axial_b_MHz": {"HSE06": 0.43, "DD-PBE0": 0.42, "r²SCAN": 0.23, "PBEsol": 0.33, "PBEsol on the mesh": 0.55}, "principal_values_in_HSE06_MHz": [-13.2, -12.9, -11.8], "axis_of_b_in_HSE06": "-0.30 0.17 0.94"}, {"nucleus": "⁶⁷Zn", "count": 1, "place_Å": "-1.04 0.59 -0.58", "from_the_nearest_atom_with_the_most_spin_Å": 1.91, "neighbours": "1 N at 1.91 Å and 2 O at 1.92 Å", "spin_on_each_atom": {"HSE06": 0.013, "DD-PBE0": 0.014, "r²SCAN": 0.019, "PBEsol": 0.024, "PBEsol on the mesh": 0.024}, "spin_in_its_sphere_in_HSE06": {"s": -0.008, "p": -0.007, "d": 0.026}, "isotropic_a_MHz": {"HSE06": -32.9, "DD-PBE0": -32.4, "r²SCAN": -32.3, "PBEsol": -23.8, "PBEsol on the mesh": -24.2}, "axial_b_MHz": {"HSE06": -2.86, "DD-PBE0": -2.94, "r²SCAN": -3.53, "PBEsol": -3.64, "PBEsol on the mesh": -3.71}, "principal_values_in_HSE06_MHz": [-38.6, -30.1, -29.9], "axis_of_b_in_HSE06": "0.83 -0.48 -0.30", "quadrupole_coupling_eQVzz/h_MHz": {"HSE06": 37.1, "DD-PBE0": 37.0, "r²SCAN": 35.3, "PBEsol": 35.1, "PBEsol on the mesh": 34.7}, "η_in_HSE06": 0.4}, {"nucleus": "¹⁷O", "count": 2, "place_Å": "0.72 3.24 1.35", "from_the_nearest_atom_with_the_most_spin_Å": 3.16, "neighbours": "4 Zn at 1.97 to 1.99 Å", "spin_on_each_atom": {"HSE06": 0.048, "DD-PBE0": 0.048, "r²SCAN": 0.054, "PBEsol": 0.057, "PBEsol on the mesh": 0.058}, "spin_in_its_sphere_in_HSE06": {"s": 0.002, "p": 0.043}, "isotropic_a_MHz": {"HSE06": -12.5, "DD-PBE0": -12.1, "r²SCAN": -13.4, "PBEsol": -8.34, "PBEsol on the mesh": -8.7}, "core's_part_of_a_in_HSE06_MHz": 7.09, "axial_b_MHz": {"HSE06": -8.32, "DD-PBE0": -8.46, "r²SCAN": -9.36, "PBEsol": -9.46, "PBEsol on the mesh": -9.4}, "principal_values_in_HSE06_MHz": [-29.2, -4.24, -4.18], "axis_of_b_in_HSE06": "0.56 0.83 -0.05", "quadrupole_coupling_eQVzz/h_MHz": {"HSE06": -0.87, "DD-PBE0": -0.89, "r²SCAN": -0.9, "PBEsol": -0.88, "PBEsol on the mesh": -0.9}, "η_in_HSE06": 0.04}, {"nucleus": "⁶⁷Zn", "count": 1, "place_Å": "0.78 -0.45 1.98", "from_the_nearest_atom_with_the_most_spin_Å": 1.94, "neighbours": "1 N at 1.94 Å and 3 O at 1.98 to 1.99 Å", "spin_on_each_atom": {"HSE06": 0.012, "DD-PBE0": 0.012, "r²SCAN": 0.017, "PBEsol": 0.021, "PBEsol on the mesh": 0.021}, "spin_in_its_sphere_in_HSE06": {"s": -0.006, "p": -0.006, "d": 0.021}, "isotropic_a_MHz": {"HSE06": -24.3, "DD-PBE0": -23.9, "r²SCAN": -24.2, "PBEsol": -17.9, "PBEsol on the mesh": -18.3}, "axial_b_MHz": {"HSE06": -2.34, "DD-PBE0": -2.4, "r²SCAN": -2.94, "PBEsol": -3.01, "PBEsol on the mesh": -3.03}, "principal_values_in_HSE06_MHz": [-28.9, -22.1, -21.7], "axis_of_b_in_HSE06": "-0.06 0.03 1.00", "quadrupole_coupling_eQVzz/h_MHz": {"HSE06": -11.3, "DD-PBE0": -11.3, "r²SCAN": -11.6, "PBEsol": -12.1, "PBEsol on the mesh": -11.5}, "η_in_HSE06": 0.44}, {"nucleus": "⁶⁷Zn", "count": 2, "place_Å": "-0.91 2.36 2.03", "from_the_nearest_atom_with_the_most_spin_Å": 2.03, "neighbours": "3 O at 1.95 to 1.97 Å and 1 N at 2.03 Å", "spin_on_each_atom": {"HSE06": 0.053, "DD-PBE0": 0.054, "r²SCAN": 0.055, "PBEsol": 0.054, "PBEsol on the mesh": 0.056}, "spin_in_its_sphere_in_HSE06": {"s": 0.001, "p": 0.023, "d": 0.032}, "isotropic_a_MHz": {"HSE06": -0.72, "DD-PBE0": -1.33, "r²SCAN": -10.0, "PBEsol": -0.93, "PBEsol on the mesh": -1.25}, "axial_b_MHz": {"HSE06": 8.19, "DD-PBE0": 8.25, "r²SCAN": 8.15, "PBEsol": 7.32, "PBEsol on the mesh": 7.57}, "principal_values_in_HSE06_MHz": [15.7, -10.9, -6.97], "axis_of_b_in_HSE06": "-0.14 0.91 0.40", "quadrupole_coupling_eQVzz/h_MHz": {"HSE06": 11.4, "DD-PBE0": 11.4, "r²SCAN": 10.3, "PBEsol": 8.1, "PBEsol on the mesh": 8.73}, "η_in_HSE06": 0.71}, {"nucleus": "¹⁷O", "count": 2, "place_Å": "-2.49 -0.44 -1.30", "from_the_nearest_atom_with_the_most_spin_Å": 3.24, "neighbours": "4 Zn at 1.92 to 1.99 Å", "spin_on_each_atom": {"HSE06": 0.01, "DD-PBE0": 0.011, "r²SCAN": 0.014, "PBEsol": 0.018, "PBEsol on the mesh": 0.017}, "spin_in_its_sphere_in_HSE06": {"p": 0.01}, "isotropic_a_MHz": {"HSE06": -1.31, "DD-PBE0": -1.22, "r²SCAN": -1.87, "PBEsol": -0.67, "PBEsol on the mesh": -0.61}, "core's_part_of_a_in_HSE06_MHz": 1.68, "axial_b_MHz": {"HSE06": -2.29, "DD-PBE0": -2.35, "r²SCAN": -2.94, "PBEsol": -3.22, "PBEsol on the mesh": -3.18}, "principal_values_in_HSE06_MHz": [-5.89, 1.09, 0.88], "axis_of_b_in_HSE06": "0.72 0.38 0.58", "quadrupole_coupling_eQVzz/h_MHz": {"HSE06": -0.58, "DD-PBE0": -0.58, "r²SCAN": -0.62, "PBEsol": -0.68, "PBEsol on the mesh": -0.68}, "η_in_HSE06": 0.57}, {"nucleus": "¹⁷O", "count": 2, "place_Å": "2.41 0.48 1.35", "from_the_nearest_atom_with_the_most_spin_Å": 3.21, "neighbours": "4 Zn at 1.93 to 1.98 Å", "spin_on_each_atom": {"HSE06": 0.008, "DD-PBE0": 0.008, "r²SCAN": 0.011, "PBEsol": 0.015, "PBEsol on the mesh": 0.014}, "spin_in_its_sphere_in_HSE06": {"p": 0.007}, "isotropic_a_MHz": {"HSE06": -1.45, "DD-PBE0": -1.39, "r²SCAN": -1.8, "PBEsol": -0.94, "PBEsol on the mesh": -1.03}, "core's_part_of_a_in_HSE06_MHz": 1.24, "axial_b_MHz": {"HSE06": -1.76, "DD-PBE0": -1.8, "r²SCAN": -2.3, "PBEsol": -2.65, "PBEsol on the mesh": -2.57}, "principal_values_in_HSE06_MHz": [-4.97, 0.38, 0.24], "axis_of_b_in_HSE06": "0.97 0.21 -0.16", "quadrupole_coupling_eQVzz/h_MHz": {"HSE06": -0.56, "DD-PBE0": -0.56, "r²SCAN": -0.55, "PBEsol": -0.56, "PBEsol on the mesh": -0.53}, "η_in_HSE06": 0.31}], "agreement_between_methods": {"about": "Each is against HSE06. The overlap is 1 − Σ|s − s′|/Σ(|s| + |s′|) over all atoms, and is 1 where their spins are the same. The counts and the mean are over the shells above that have a principal value of 5 MHz or more in HSE06, and the mean is of the changes' sizes, in the principal value whose axis lies nearest to that of HSE06's largest. DD-PBE0 has nearly HSE06's share of exact exchange in this host, so their agreement is little test.", "DD-PBE0": {"overlap_of_the_atoms'_spins": 0.99, "shells_with_the_same_sign_of_a": "7 of 7", "same_strongest_shell": true, "mean_change_in_the_largest_principal_value_percent": 1}, "r²SCAN": {"overlap_of_the_atoms'_spins": 0.9, "shells_with_the_same_sign_of_a": "7 of 7", "same_strongest_shell": true, "mean_change_in_the_largest_principal_value_percent": 18}, "PBEsol": {"overlap_of_the_atoms'_spins": 0.77, "shells_with_the_same_sign_of_a": "7 of 7", "same_strongest_shell": true, "mean_change_in_the_largest_principal_value_percent": 17}}, "host_crystal": {"space_group": "P6_3mc", "primitive_cell_Å": ["3.2354 0.0000 0.0000", "-1.6177 2.8020 0.0000", "0.0000 0.0000 5.2115"], "supercell_matrix": [[2, 4, -1], [1, -3, -1], [-4, -3, -1]], "nearest_image_Å": 12.4}, "run_times": ["a rough start in PBEsol or PBEsol+U, an HSE06 relaxation, and the couplings in HSE06 and then in the three other methods, and in PBEsol on a mesh, in VASP (140 atoms): 3,949 s on 32 vCPUs (AMD EPYC)."]}